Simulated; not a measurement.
{"formula": "Ge", "space_group": "Fd-3m", "property": "point defect", "of": {"defect": "Mg on Ge's site"}, "method": {"name": "HSE06 supercell at one k-point, with the atoms relaxed from where r²SCAN left them after a search in PBEsol, and corrected for its size, with r²SCAN's changes of energy in a larger supercell of 128 atoms", "program": "VASP 6.6.1, with our DFT code for the band gap and the permittivities, our DFT code for the step to the valence-band top, and pydefect 0.10.1 for the correction", "known_error": "This sort of defect wasn't checked systematically, but donors' levels deeper than 0.1 eV were 0.3 eV from measured ones on average, and anion vacancies' 0.5 eV; those tests had no larger supercell and no relaxation in the hybrid. This method failed a later check on impurities in Ge, which was that check's only host with a gap under 1 eV. It missed 9 of 19 measured levels, and we allowed at most a fifth. With each missed one put at a band edge, it was off by 31% of the gap on average, and a guess of mid-gap by 24%. That leaves out 11 more, which it hadn't settled or hadn't been run for. Any check of this hybrid's levels against measurement, here or in the notes, used r²SCAN's step from the supercell's highest filled level to the valence-band top. None was repeated with the hybrid's own step, which is used here. That step is calculated in our DFT code, and is taken to be the same in VASP."}, "notes": ["Only the nearest neighbours are listed, so longer bonds may be left out."], "caution": "Some of these results are doubtful; see the notes after them.", "values": {"host_band_gap_eV": 0.77, "stable_charges": [0, -1, -2], "further_charges_may_be_stable": true, "transition_levels": [{"charges": "0/-1", "above_valence_band_eV": null, "below_conduction_band_eV": null}, {"charges": "-1/-2", "above_valence_band_eV": null, "below_conduction_band_eV": null}]}, "structure": {"origin_choice": 2, "cell": {"a": 5.673}, "sites": [["Ge", "8a", 0.125, 0.125, 0.125]], "relaxed_in": "r²SCAN", "starting_structure": "a measured one from the Crystallography Open Database"}, "ground_state": {"method": "r²SCAN", "program": "our DFT code", "energy_above_hull_meV_per_atom": 0, "magnetic_order": "none"}, "notes_on_the_results": {"notes": ["Charges from 0 to −2 were calculated, in a supercell of 54 atoms whose images lie 12.0 Å apart. There, at one mean-value k-point, away from Γ, VASP relaxed ten defect structures with PBEsol, and then, with r²SCAN, the best at each charge that the defect held. A relaxation stops, often at its first step in the second functional, once it is predicted to gain under 4 meV more in the first or 8 meV in the second, and that gain is counted. One that runs out of steps may have up to 50 meV left. The size correction (after Kumagai and Oba) uses a static permittivity of 17.5. Across a direct gap of only 0.37 eV that permittivity may be too large, and so the correction too small.", "VASP then relaxed the perfect cell and three of the defect's structures in HSE06, on the same lattice. The perfect cell's atoms hardly moved. The valence-band top is the perfect cell's highest level, moved by HSE06's own step from its k-point to the true top, and the gap of 0.8 eV is HSE06's by our DFT code. The step from the perfect cell's highest filled level to the valence-band top is 0.30 eV, by two HSE06 runs in our DFT code on r²SCAN's structures: the perfect supercell at its one k-point, and the crystal's own cell on a k-mesh. Having only one k-point shifts that level, usually downwards through the exact exchange, and counting the step from it cancels that error.", "A carrier is widely spread in the hybrid. In so small a cell its exchange with itself and the size correction then make its level too deep, so that isn't settled. In our tests such acceptors came out 0.15 to 0.35 eV deeper than measured.", "With r²SCAN, VASP also relaxed the states that are stable or nearly so in a larger supercell, of 128 atoms whose images lie 16.0 Å apart, and corrected them likewise. That changed their energies by +0.07 eV at 0, +0.01 eV at −1 and −0.08 eV at −2. HSE06 wasn't run in that cell, and its energies at those charges are given the same changes.", "As the Fermi level rises through the gap, the defect's charge goes from 0 to −1, then −2. (0/−1) isn't settled, and came out 0.20 eV above the valence-band top and 0.56 eV below the conduction-band bottom. (−1/−2) isn't settled, and came out 0.43 eV above the valence-band top and 0.34 eV below the conduction-band bottom. No positive state was found to be stable in the gap.", "Counting from the valence-band top, the study from r²SCAN's energies, in the same gap, has (0/−1) at 0.14 eV; (−1/−2) at 0.32 eV.", "At a charge of −2, it has 4 Ge at 2.46 to 2.49 Å, where Ge had 4 Ge at 2.46 Å. At a charge of −1, with one unpaired electron and 38% of the atoms' spin on two Ge, it has 4 Ge at 2.49 to 2.53 Å, where Ge had 4 Ge at 2.46 Å. At a charge of 0, it has 4 Ge at 2.49 to 2.58 Å, where Ge had 4 Ge at 2.46 Å.", "The defect's own relaxation in HSE06 gained 0.02 eV at 0, 0.01 eV at −1 and 0.00 eV at −2. At a charge of 0 and −1 a carrier has a wide orbital, which in so small a cell gains up to 0.11 eV too much by exchange with itself, so it may be bound that much less.", "The following capture's numbers are only for information, and aren't settled, since its level isn't. At a charge of −2 the defect can capture a hole from the valence-band top, which frees 0.43 eV. The atoms then move, and give 0.11 eV to phonons, so the emission peaks at 0.31 eV. By the forces that set off that motion, the phonons' mean energy is 29 meV, and so the Huang–Rhys factor is 3.9. That makes the band 0.14 eV wide at half its height in the cold, and 0.19 eV at 300 K. The two states' parabolas cross 0.21 eV up, which is the classical barrier to capture without light. Any error in HSE06's gap passes into these energies.", "No run was made at a positive charge, since the search stops where PBEsol shows no level of the defect's own for more holes, so such a state isn't ruled out.", "The functionals r²SCAN, HSE06 and DD-RSH-CAM agree that this defect can turn negative (an acceptor level), and that it is stable at a charge of 0, −1 and −2. A level counts here however deep it is, and needn't dope the crystal. Further charges may be stable in each. No level has a value in two of them. These results aren't independent: each hybrid starts from r²SCAN's structures and spins and tries no other charge, and r²SCAN takes HSE06's band edges.", "The remaining notes are on the crystal's structure and ground state.", "In r²SCAN, a gap as narrow as this crystal's is often half the real one, or less."]}, "run_times": {"this_property": ["Our DFT code, r²SCAN single point (2 atoms, 6×6×6 k-mesh): 4 s on 4 vCPUs (Intel Xeon).", "Our DFT code, HSE06 single point with band energies (2 atoms, 7×7×7 k-mesh, bands at 3 k-points): 10 s on 16 vCPUs (AMD EPYC).", "Our DFT code, r²SCAN single point with band energies (2 atoms, 7×7×7 k-mesh, bands at 4 k-points): 5 s on 4 vCPUs (Intel Xeon).", "Our DFT code, r²SCAN DFPT Γ-point phonons, permittivity and Born charges with their ground state (2 atoms, 9×9×9 k-mesh, further k-points of its own for the field's response): 20 s on 4 vCPUs (Intel Xeon).", "pydefect, finite-size charge corrections, 14 runs: 1 to 3 s each on 4 vCPUs (AMD EPYC), summing to 26 s.", "Our DFT code, HSE06 single point of the perfect supercell for the step to the valence-band top (54 atoms, 1 k-point): 16 s on 16 vCPUs (Intel Xeon).", "Our DFT code, HSE06 single point with band edges for the step to the valence-band top (2 atoms, 576 k-points): 7 s on 16 vCPUs (Intel Xeon).", "Its runs, timed or not, include those on the perfect crystal, and the semilocal search for the defect's structures."]}}